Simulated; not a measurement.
{"subject": "A step of wet etching: the Sn–O bond of Sn(CH₃)(OH)₂–OSn(OH)₂CH₃, attacked in water by HBr, with 3 further water molecules", "context": "The cluster is a free molecule that stands for one site of a tin-oxo resist, with no lattice to hold it. A metal starts with at most four neighbours here, fewer than it has in many solids, and so may react far more easily than its film. Its levels include its uptake of water, which is taken to be fast, so they aren't like for like with a nonmetal's. It can take up only the case's own few waters, which it shares with any second metal, so it may still have too few. The etchant is met in hydrobromic acid. Clusters and etchants are crossed systematically, so this needn't be a workable etch, and one step's rate isn't a film's etch rate.", "cluster_smiles": "[CH3][Sn]([OH])([OH])[O:2][Sn:1]([CH3])([OH])[OH]", "etchant_smiles": "[BrH:3]", "numbered_atoms": "1 is the centre, 2 leaves it, and 3 or an atom like it attacks. Protons on N, O, S and halogens are free to move, so the names are of the starting forms.", "total_charge": 0, "method": {"search": "A learned potential (OrbMol-v2), with a correction for the solvent that we fitted to DFT, searched at random for the complexes, intermediates and saddles, with protons passing directly or by way of the other molecules. It kept only paths on which the named etchant breaks the named bond, though a water may bind the centre too, and which leave the cluster's other bonds whole. So an attack by another of the molecules, on another bond or on a capping group may be faster. It also left out structures with a further bridge to a metal, which can be much lower. Most of that search ran on a quicker network that we taught to copy the potential, which then refined the lowest. A second search tried more of the waters on each metal, and other ways of sharing them and their protons, at the minima and saddles of the likelier paths, and a third did so again at those that then seemed to decide the barrier. DFT converged those that seemed clearly lower, and ωB97M-V chose among them. B3LYP-D4 binds each of a metal's ligands about 10 kJ/mol more weakly than ωB97M-V. That, and its liking for H₃O⁺, were then allowed for in choosing those forms, the paths and the side wells. All structures are closed shells, so no path by way of radicals, or of the solid's own electrons and holes, was searched.", "structures_and_vibrations": "B3LYP-D4 in PySCF, in a C-PCM continuum of water with SMD's radii (but at least 2 Å for metals), then converged the lowest candidates, followed each saddle downhill to both its ends by relaxations in short steps, and gave the vibrations, by differences of its forces. Its basis is def2-SVP on H to F, and def2-TZVP on heavier atoms without the main groups' f functions, with diffuse functions on N, chalcogens and halogens. Every structure, vibration and energy here is from DFT or beyond. ", "energies": "Final energies are single points by PySCF, in the def2-TZVPD basis with density fitting, in SMD's continuum of water at 25 °C, with SMD18's radii for Br and I and at least 2 Å for each metal. Elements past Kr have def2's scalar-relativistic core potentials, and there is no other relativity, no spin–orbit coupling and no counterpoise correction. The second continuum is C-PCM, with 1.2 times the van der Waals radii (1.32 Å for H, and at least 2.4 Å for metals) and no surface tensions. The values in a vacuum are on the same structures. There most ions with two or more negative charges don't bind their last electrons, which only the basis holds in. CCSD(T) is a composite estimate of its basis limit in a vacuum, with ωB97M-V's solvation energy added: Hartree–Fock in quadruple zeta, MP2's correlation extrapolated from triple and quadruple zeta (both by PySCF), and Psi4's DLPNO-CCSD(T) less its local MP2 in triple zeta, with its normal cut-offs, but for a tight one on pairs and looser ones on triples. The bases are jun-cc-pV(n+d)Z for H, B to F and Al to Cl, cc-pwCVnZ for the d block, and aug-cc-pwCVnZ less its highest diffuse shell for the heavier p block, with core potentials from Cu on. The d block's outer cores and the heavier p block's d shells are correlated, and other cores are frozen. On 14 small reactions of ours, the local approximation was 0.014 eV (0.6% of their mean size) from canonical CCSD(T) on average, and at most 0.04 eV (3%), and bound every complex a little too weakly.", "charges_and_bond_orders": "Charges, Wiberg's bond orders (both in intrinsic atomic orbitals) and frontier levels are ωB97M-V's in SMD. Atoms are numbered by their lines in that point's own structure, and angles are in degrees.", "free_energies": "A free energy adds to each method's energy the zero-point and thermal terms of a rigid rotor and harmonic oscillator, with Grimme's free-rotor entropy for soft modes, at 1 mol/L. Each state is the lowest arrangement that was found for it, with no symmetry number or entropy of conformers, so values are for one bond. Changes of conformer and of hydrogen bonds, the moves of protons away from an intermediate's centre or within the reactants' and products' complexes, and a metal's uptake of water are all taken to be fast.", "barriers_and_rates": "The barrier is the largest rise in free energy along the path, from the separate reactants, their complex, or any intermediate that is reached before that rise's top. B3LYP-D4, with estimated thermal terms, judges which minima off the path are so reached. But where such a minimum seemed deep enough to raise the barrier, and its way in lay within about 30 kJ/mol of that top, ωB97M-V at 25 °C settles it for all methods. Every method's barrier is along the path that is lowest by ωB97M-V, which needn't be its own lowest. Rates are Eyring's, with no tunnelling or recrossing. The continuum is that of pure water at 25 °C at every temperature, which is a rough stand-in for a hot or concentrated bath, and its own entropy is counted in the energy. Bringing molecules together costs a gas's entropy here, so a barrier from the separate reactants probably grows too fast with temperature, by roughly 15 kJ/mol in 100 K, and these rates give no reliable activation energy."}, "known_errors": "These calculations missed their check against measurements, in every method. On 31 measured rates of molecules in water, ωB97M-V's barriers are 13 kJ/mol (17%) off on average, which is over a hundredfold in rate. It orders 49 of 53 clearly different pairs of molecules' rates rightly, but its differences are about as far off as the measured ones are large. Against 19 etch rates of Si, Ge and their compounds, each taken as one site's barrier, it's 27 kJ/mol (30%) off, and orders only 16 of 21 clear pairs rightly, so it doesn't predict selectivities. Its 22 activation energies are 30 kJ/mol (51%) too low on average. No molecule tested an oxidation, fluoride's attack on Si, or any bond of Si or Ge but Si–O, and nothing tested HfO₂, ZrO₂, a low-k film or any III–V compound but AlN. For metals, ωB97M-V's barriers are 15 kJ/mol (29%) too low on average for eight exchanges on dissolved Al and Ga. Against nine etch rates of metals' oxides they are 44 (54%) too low, and order only 8 of 14 clear pairs rightly. In our own tests, three new searches in place of the one, with an earlier and less thorough way of following them up, moved 102 barriers by 4 kJ/mol (6%) on average, 13 of them by over 10, and by at most 26. Converging and vibrating the structures again in a triple-zeta basis on every atom moved 21 smaller cases' barriers by 1.2 kJ/mol (1.4%) on average, and by at most 4. The forces leave out the grid's response. Adding it, on a finer grid, moved 34 structures' free energies by 0.3 kJ/mol on average (0.4% of a typical barrier), and by at most 3.", "separate_reactants": {"about": "The zero of every level is the cluster alone at 1 mol/L, and the etchant together with its waters at 1 mol/L, each in the continuum. That leaves out the coming together of Br⁻ and H₃O⁺ from a dilute bath, whose free energy is +25 kJ/mol by ωB97M-V at 1 mol/L, from three waters round each. Its metal has taken up no more water there, so the other levels include any that it then binds.", "cluster": {"centre": "Sn6", "centre's_charge": 1.85, "centre's_neighbours": [{"atoms": "Sn6–O5", "group": "O(Sn), which leaves", "length_ang": 2.002, "bond_order": 0.67, "charge": -1.05, "hydrogen_bonds_accepted": 0}, {"atoms": "Sn6–C7", "group": "CH₃", "length_ang": 2.119, "bond_order": 0.88, "charge": -0.85, "angle_from_the_leaving_atom": 118}, {"atoms": "Sn6–O8", "group": "OH", "length_ang": 2.014, "bond_order": 0.66, "charge": -0.97, "hydrogen_bonds_accepted": 0, "angle_from_the_leaving_atom": 102}, {"atoms": "Sn6–O9", "group": "OH", "length_ang": 2.014, "bond_order": 0.66, "charge": -0.97, "hydrogen_bonds_accepted": 0, "angle_from_the_leaving_atom": 102}], "highest_filled_eV": -10.614, "lowest_empty_eV": 0.125}, "etchant_with_its_waters": {"molecules": "Br⁻ + H₃O⁺ + 2 H₂O", "highest_filled_eV": -9.061}}, "mechanism": "binding first: the metal takes a new group, beside its waters or in place of one, and the bond breaks afterwards", "lowest_path_found": [{"point": "the reactants' complex", "molecules": "Sn₂C₂H₁₅O₇⁺ + Br⁻ + H₂O", "free_energy_at_25_C_kJ_per_mol": {"ωB97M-V": -45.9, "PBE0-D3(BJ)": -36.4, "r²SCAN-D4": -45.2, "LC-ωPBE-D3(BJ)": -41.0, "ωB97M-V in C-PCM": -59.0}, "energy_without_thermal_terms_by_ωB97M-V_kJ_per_mol": -114.7, "centre": "Sn6", "centre's_charge": 1.84, "centre's_neighbours": [{"atoms": "Sn6–O5", "group": "O(Sn), which leaves", "length_ang": 2.005, "bond_order": 0.63, "charge": -1.01, "hydrogen_bonds_accepted": 1}, {"atoms": "Sn6–C7", "group": "CH₃", "length_ang": 2.122, "bond_order": 0.85, "charge": -0.86, "angle_from_the_leaving_atom": 119}, {"atoms": "Sn6–O8", "group": "OH", "length_ang": 2.008, "bond_order": 0.66, "charge": -0.94, "hydrogen_bonds_accepted": 0, "angle_from_the_leaving_atom": 114}, {"atoms": "Sn6–O9", "group": "OH₂", "length_ang": 2.456, "bond_order": 0.21, "charge": -0.74, "hydrogen_bonds_accepted": 0, "angle_from_the_leaving_atom": 83}, {"atoms": "Sn6–O12", "group": "OH", "length_ang": 2.088, "bond_order": 0.51, "charge": -0.9, "hydrogen_bonds_accepted": 1, "angle_from_the_leaving_atom": 90}]}, {"point": "saddle 1", "what": "Between the two ends of its descents, Sn6–Br10 forms.", "unstable_mode_per_cm": "32i", "that_mode_mostly_changes": ["Sn6–Br10"], "free_energy_at_25_C_kJ_per_mol": {"ωB97M-V": -37.5, "PBE0-D3(BJ)": -25.4, "r²SCAN-D4": -36.3, "LC-ωPBE-D3(BJ)": -31.4, "ωB97M-V in C-PCM": -52.6}, "energy_without_thermal_terms_by_ωB97M-V_kJ_per_mol": -108.3, "centre": "Sn6", "centre's_charge": 1.8, "centre's_neighbours": [{"atoms": "Sn6–O5", "group": "OH(Sn), which leaves", "length_ang": 2.052, "bond_order": 0.55, "charge": -0.86, "hydrogen_bonds_accepted": 0}, {"atoms": "Sn6–C7", "group": "CH₃", "length_ang": 2.117, "bond_order": 0.88, "charge": -0.83, "angle_from_the_leaving_atom": 119}, {"atoms": "Sn6–O8", "group": "OH", "length_ang": 2.0, "bond_order": 0.66, "charge": -0.89, "hydrogen_bonds_accepted": 1, "angle_from_the_leaving_atom": 99}, {"atoms": "Sn6–O9", "group": "OH₂", "length_ang": 2.21, "bond_order": 0.35, "charge": -0.73, "hydrogen_bonds_accepted": 0, "angle_from_the_leaving_atom": 81}, {"atoms": "Sn6–Br10", "group": "Br", "length_ang": 3.413, "bond_order": 0.15, "charge": -0.8, "hydrogen_bonds_accepted": 2, "angle_from_the_leaving_atom": 143}, {"atoms": "Sn6–O13", "group": "OH₂", "length_ang": 2.275, "bond_order": 0.3, "charge": -0.73, "hydrogen_bonds_accepted": 0, "angle_from_the_leaving_atom": 85}]}, {"point": "intermediate 1", "what": "an intermediate with the bond whole, and a new group other than water on the metal", "molecules": "Sn₂C₂H₁₃O₆Br + 2 H₂O", "free_energy_at_25_C_kJ_per_mol": {"ωB97M-V": -63.9, "PBE0-D3(BJ)": -57.4, "r²SCAN-D4": -65.0, "LC-ωPBE-D3(BJ)": -59.4, "ωB97M-V in C-PCM": -80.3}, "energy_without_thermal_terms_by_ωB97M-V_kJ_per_mol": -132.1, "centre": "Sn6", "centre's_charge": 1.71, "centre's_neighbours": [{"atoms": "Sn6–O5", "group": "OH(Sn), which leaves", "length_ang": 2.172, "bond_order": 0.38, "charge": -0.87, "hydrogen_bonds_accepted": 0}, {"atoms": "Sn6–C7", "group": "CH₃", "length_ang": 2.133, "bond_order": 0.84, "charge": -0.85, "angle_from_the_leaving_atom": 95}, {"atoms": "Sn6–O8", "group": "OH", "length_ang": 2.027, "bond_order": 0.61, "charge": -0.9, "hydrogen_bonds_accepted": 1, "angle_from_the_leaving_atom": 84}, {"atoms": "Sn6–O9", "group": "OH", "length_ang": 2.027, "bond_order": 0.61, "charge": -0.9, "hydrogen_bonds_accepted": 1, "angle_from_the_leaving_atom": 82}, {"atoms": "Sn6–Br10", "group": "Br", "length_ang": 2.705, "bond_order": 0.58, "charge": -0.56, "hydrogen_bonds_accepted": 0, "angle_from_the_leaving_atom": 167}]}, {"point": "saddle 2", "what": "Between the two ends of its descents, Sn6–O5 breaks.", "unstable_mode_per_cm": "50i", "that_mode_mostly_changes": ["O5–Sn6"], "free_energy_at_25_C_kJ_per_mol": {"ωB97M-V": -42.2, "PBE0-D3(BJ)": -31.6, "r²SCAN-D4": -43.9, "LC-ωPBE-D3(BJ)": -37.3, "ωB97M-V in C-PCM": -52.2}, "energy_without_thermal_terms_by_ωB97M-V_kJ_per_mol": -111.2, "centre": "Sn6", "centre's_charge": 1.67, "centre's_neighbours": [{"atoms": "Sn6–O5", "group": "OH(Sn), which leaves", "length_ang": 3.077, "bond_order": 0.06, "charge": -0.91, "hydrogen_bonds_accepted": 0}, {"atoms": "Sn6–C7", "group": "CH₃", "length_ang": 2.135, "bond_order": 0.83, "charge": -0.85, "angle_from_the_leaving_atom": 71}, {"atoms": "Sn6–O8", "group": "OH", "length_ang": 2.01, "bond_order": 0.64, "charge": -0.89, "hydrogen_bonds_accepted": 1, "angle_from_the_leaving_atom": 73}, {"atoms": "Sn6–O9", "group": "OH₂", "length_ang": 2.289, "bond_order": 0.28, "charge": -0.75, "hydrogen_bonds_accepted": 0, "angle_from_the_leaving_atom": 85}, {"atoms": "Sn6–Br10", "group": "Br", "length_ang": 2.675, "bond_order": 0.61, "charge": -0.55, "hydrogen_bonds_accepted": 0, "angle_from_the_leaving_atom": 99}, {"atoms": "Sn6–O12", "group": "OH", "length_ang": 2.028, "bond_order": 0.62, "charge": -0.96, "hydrogen_bonds_accepted": 0, "angle_from_the_leaving_atom": 166}]}, {"point": "the products' complex", "molecules": "SnCH₈O₄ + SnCH₇O₃Br + H₂O", "free_energy_at_25_C_kJ_per_mol": {"ωB97M-V": -50.5, "PBE0-D3(BJ)": -43.3, "r²SCAN-D4": -53.4, "LC-ωPBE-D3(BJ)": -46.7, "ωB97M-V in C-PCM": -62.2}, "energy_without_thermal_terms_by_ωB97M-V_kJ_per_mol": -117.4, "centre": "Sn6", "centre's_charge": 1.69, "centre's_neighbours": [{"atoms": "Sn6–O5", "group": "OH(Sn), which leaves", "length_ang": 4.131, "bond_order": 0, "charge": -0.9, "hydrogen_bonds_accepted": 1}, {"atoms": "Sn6–C7", "group": "CH₃", "length_ang": 2.132, "bond_order": 0.84, "charge": -0.85}, {"atoms": "Sn6–O8", "group": "OH₂", "length_ang": 2.276, "bond_order": 0.29, "charge": -0.75, "hydrogen_bonds_accepted": 0}, {"atoms": "Sn6–O9", "group": "OH", "length_ang": 2.025, "bond_order": 0.61, "charge": -0.9, "hydrogen_bonds_accepted": 1}, {"atoms": "Sn6–Br10", "group": "Br", "length_ang": 2.668, "bond_order": 0.62, "charge": -0.54, "hydrogen_bonds_accepted": 0}, {"atoms": "Sn6–O11", "group": "OH", "length_ang": 2.006, "bond_order": 0.65, "charge": -0.9, "hydrogen_bonds_accepted": 1}]}], "barrier": {"at_25_C_kJ_per_mol": {"ωB97M-V": 21.7, "PBE0-D3(BJ)": 25.8, "r²SCAN-D4": 21.2, "LC-ωPBE-D3(BJ)": 22.2, "ωB97M-V in C-PCM": 28.1}, "range_over_the_methods_kJ_per_mol": 6.9, "that_range_as_percent_of_ωB97M-V's_barrier": 32, "by_ωB97M-V_it_runs": "from intermediate 1 to saddle 2", "its_parts_by_ωB97M-V_kJ_per_mol": {"energy_in_a_vacuum": 49.8, "the_continuum": -28.9, "zero_point_energy": -2.8, "thermal_enthalpy": -2.3, "minus_T_times_entropy": 6.0}, "the_same_rise_by_the_structures'_B3LYP-D4_kJ_per_mol": 28.2}, "rates": [{"celsius": 25, "barrier_by_ωB97M-V_kJ_per_mol": 21.7, "log10_of_the_rate_per_second_with_1_mol_per_L_of_etchant_with_its_parts_together": {"ωB97M-V": 9.0, "PBE0-D3(BJ)": 8.3, "r²SCAN-D4": 9.1, "LC-ωPBE-D3(BJ)": 8.9, "ωB97M-V in C-PCM": 7.9}}, {"celsius": 80, "barrier_by_ωB97M-V_kJ_per_mol": 22.4, "log10_of_the_rate_per_second_with_1_mol_per_L_of_etchant_with_its_parts_together": {"ωB97M-V": 9.6, "PBE0-D3(BJ)": 9.0, "r²SCAN-D4": 9.6, "LC-ωPBE-D3(BJ)": 9.5, "ωB97M-V in C-PCM": 8.6}}], "net_reaction": {"about": "That bond's reaction with the neutral reagent, between separate molecules in the continuum with no explicit water, each at 1 mol/L but for water, which is pure. Against eight measured equilibria, ωB97M-V's net reactions are 28 kJ/mol (109%) too favourable for the four in which HF replaces a borate's OH, and 6 (47%) off on average for the rest.", "smiles": "Br + [CH3][Sn]([OH])([OH])[O][Sn]([CH3])([OH])[OH] >> [CH3][Sn]([OH])([OH])[Br] + [CH3][Sn]([OH])([OH])[OH]", "free_energy_at_25_C_kJ_per_mol": {"ωB97M-V": -83.9, "PBE0-D3(BJ)": -91.1, "r²SCAN-D4": -83.2, "LC-ωPBE-D3(BJ)": -84.1, "CCSD(T)": -78.7, "ωB97M-V in C-PCM": -76.5}, "energy_without_thermal_terms_by_ωB97M-V_kJ_per_mol": -66.3}, "other_saddles_or_held_points": {"about": "These are the structures' own B3LYP-D4 energies, with no thermal terms, above the reactants' complex. None is on the paths above.", "list": [{"between": ["the products' complex", "an intermediate with the bond whole, and a new group other than water on the metal"], "is_a_saddle": true, "energy_kJ_per_mol": 22.3, "changing_bonds_ang": ["O–Sn 3.35"]}, {"between": ["intermediate 1", "an intermediate with the bond whole, and a new group other than water on the metal"], "is_a_saddle": true, "energy_kJ_per_mol": 32.3, "changing_bonds_ang": ["Sn–O 2.37", "O–H 1.25", "O–H 1.17"]}]}, "starts_in_the_search": 11137, "series": ["Sn(OH)–OSn(OH)₂CH₃, with OH or CH₃ on the centre, in which what changes is the number of CH₃ groups on the centre", "Sn(CH₃)(OH)₂–OSn(OH)₂CH₃ with each etchant"], "structures_ang": {"the separate cluster": ["C 0.478 3.279 -1.339", "Sn 0.606 1.478 -0.224", "O 2.333 0.437 -0.178", "O 0.247 1.536 1.766", "O -0.559 -0.029 -0.794", "Sn -0.592 -1.748 0.231", "C -1.932 -3.265 -0.394", "O 1.352 -2.274 0.199", "O -0.909 -1.100 2.112", "H 0.717 3.039 -2.384", "H 1.204 3.986 -0.918", "H -0.548 3.657 -1.242", "H 3.039 0.895 0.306", "H -0.329 2.275 2.018", "H -1.854 -4.095 0.322", "H -2.945 -2.843 -0.394", "H -1.639 -3.589 -1.401", "H 1.882 -1.450 0.131", "H -0.551 -0.188 2.183"], "the reactants' complex": ["C -3.591 0.529 -0.928", "Sn -1.478 0.634 -0.907", "O -1.281 2.657 0.027", "O -0.366 1.304 -2.424", "O -0.400 -0.021 0.629", "Sn 1.489 0.484 1.073", "C 2.310 -0.151 2.924", "O 2.586 1.006 -0.526", "O 1.953 -1.789 0.265", "Br 1.821 -1.277 -3.038", "O -1.224 -1.498 -1.782", "O 0.873 2.456 1.377", "O -0.670 -2.660 0.638", "H -3.986 1.519 -0.666", "H -3.902 0.229 -1.937", "H -3.888 -0.224 -0.187", "H -1.278 3.405 -0.593", "H 0.292 0.639 -2.711", "H 1.757 -1.043 3.246", "H 2.199 0.665 3.650", "H 3.368 -0.392 2.760", "H 2.489 0.379 -1.269", "H 1.169 -2.344 0.474", "H 1.993 -1.789 -0.718", "H -0.359 -1.574 -2.255", "H -1.151 -2.135 -1.027", "H -0.397 2.696 0.563", "H 1.567 3.103 1.175", "H -1.205 -3.119 1.303", "H -0.689 -1.690 0.864"], "saddle 1": ["C -0.739 1.696 -3.011", "Sn -1.393 0.093 -1.777", "O -2.252 0.321 0.037", "O -0.618 -1.788 -1.909", "O 0.648 0.362 -0.619", "Sn 1.210 -0.545 1.134", "C 3.253 -0.551 1.691", "O -0.610 -0.901 1.882", "O 1.183 -2.316 -0.188", "Br 1.133 -3.530 2.787", "O -3.149 -0.380 -2.730", "O -1.313 2.580 1.164", "O 0.886 1.497 2.082", "H -0.545 2.569 -2.372", "H -1.531 1.913 -3.739", "H 0.184 1.382 -3.516", "H -1.783 -0.227 0.711", "H -1.290 -2.432 -2.184", "H 3.714 0.324 1.214", "H 3.694 -1.488 1.331", "H 3.300 -0.478 2.785", "H -0.605 -1.804 2.256", "H 1.034 -3.103 0.380", "H 0.859 1.310 -0.597", "H 0.430 -2.241 -0.879", "H -3.678 -1.016 -2.224", "H -1.750 1.792 0.733", "H -1.927 2.875 1.853", "H 0.042 1.961 1.764", "H 1.615 2.124 1.942"], "intermediate 1": ["C -0.081 2.303 -2.597", "Sn -0.388 0.678 -1.268", "O -1.850 0.589 0.109", "O 0.395 -1.163 -1.430", "O 1.085 1.157 0.219", "Sn 1.592 0.113 2.055", "C 2.956 1.600 2.747", "O -0.405 0.177 2.399", "O 2.057 -1.359 0.742", "Br 1.888 -1.630 4.103", "O -1.970 -0.210 -2.716", "O -3.394 -1.470 -0.848", "O -1.272 -3.238 -0.892", "H -1.058 2.755 -2.813", "H 0.374 1.906 -3.514", "H 0.587 3.023 -2.107", "H -1.424 0.443 0.991", "H 1.059 -1.297 -0.707", "H 3.956 1.148 2.766", "H 2.644 1.893 3.758", "H 2.919 2.452 2.057", "H -0.669 -0.437 3.103", "H 2.160 -2.214 1.189", "H 1.302 2.103 0.248", "H -2.479 0.458 -3.204", "H -2.634 -0.733 -2.177", "H -2.967 -0.759 -0.309", "H -2.750 -2.216 -0.785", "H -0.987 -3.583 -0.032", "H -0.646 -2.490 -1.088"], "saddle 2": ["C 3.355 -1.459 -1.490", "Sn 1.433 -0.762 -0.911", "O 0.429 -2.419 -0.149", "O -0.159 -0.573 -2.141", "O 1.053 0.379 0.711", "Sn -1.964 0.433 1.312", "C -0.936 -0.333 3.019", "O -1.723 1.080 -0.576", "O -1.967 -1.689 0.454", "Br -2.167 2.974 2.124", "O 2.017 1.366 -1.727", "O -3.965 0.109 1.385", "O 0.015 3.014 -1.198", "H 4.105 -0.898 -0.917", "H 3.473 -1.271 -2.566", "H 3.415 -2.533 -1.272", "H -2.493 -1.784 -0.357", "H 0.030 0.035 -2.873", "H -0.436 -1.268 2.739", "H -0.218 0.420 3.367", "H -1.709 -0.513 3.780", "H -1.277 0.404 -1.144", "H 0.893 -2.827 0.599", "H 1.253 -0.122 1.517", "H 1.288 2.038 -1.550", "H 0.211 3.560 -0.421", "H -4.438 0.918 1.636", "H -1.027 -2.025 0.227", "H 2.181 1.390 -2.684", "H -0.672 2.356 -0.893"], "the products' complex": ["C 2.574 -2.999 -1.410", "Sn 1.277 -1.490 -0.663", "O 0.356 -1.684 1.098", "O 0.405 -0.143 -1.910", "O 2.474 0.044 0.072", "Sn -0.995 1.933 1.282", "C -1.155 4.048 1.501", "O 1.084 2.182 0.389", "O 0.094 0.712 2.476", "Br -3.256 1.228 2.511", "O -1.555 0.985 -0.395", "O -2.690 -1.454 -0.492", "O -0.577 -2.786 -1.422", "H 2.312 -3.947 -0.921", "H 2.422 -3.071 -2.495", "H 3.609 -2.715 -1.179", "H 0.336 -0.831 1.594", "H -0.782 0.701 -0.950", "H -0.876 4.293 2.535", "H -0.470 4.523 0.787", "H -2.197 4.330 1.305", "H 1.086 2.650 -0.462", "H -0.428 0.449 3.251", "H -3.446 -1.386 -1.095", "H -0.128 -0.589 -2.587", "H 3.220 0.236 -0.517", "H 1.650 1.336 0.252", "H -2.340 -0.524 -0.404", "H -0.584 -3.684 -1.054", "H -1.420 -2.348 -1.098"]}, "run_times": ["search by a learned potential (OrbMol-v2) plus a model of solvation (30 atoms): 762 s on 32 vCPUs (Intel Xeon).", "convergence of saddles, with the descents to their ends, by B3LYP-D4 in C-PCM water, in PySCF, 6 runs (30 atoms): 541 to 1,127 s each on 16 vCPUs (AMD EPYC, Intel Xeon).", "relaxation of the lowest candidates by B3LYP-D4 in C-PCM water, in PySCF, 5 runs (30 atoms): 374 to 899 s each on 16 vCPUs (AMD EPYC, Intel Xeon).", "search by a learned potential (OrbMol-v2) plus a model of solvation, 7 runs (11 to 30 atoms): 76 to 1,763 s each on 16 vCPUs (AMD EPYC).", "vibrations by B3LYP-D4 in C-PCM water, in PySCF, 7 runs (30 atoms): 912 to 1,460 s each on 32 vCPUs (AMD EPYC, Intel Xeon).", "def2-TZVPD single points in PySCF, in four functionals in SMD water, and in ωB97M-V also in C-PCM and a vacuum, 11 runs (30 atoms): 773 to 1,211 s each on 8 vCPUs (AMD EPYC, Intel Xeon).", "relaxation of the lowest candidates by B3LYP-D4 in C-PCM water, in PySCF (19 atoms): 281 s on 8 vCPUs (AMD EPYC).", "vibrations by B3LYP-D4 in C-PCM water, in PySCF (19 atoms): 412 s on 16 vCPUs (Intel Xeon).", "relaxation of the lowest candidates by B3LYP-D4 in C-PCM water, in PySCF, 4 runs (2 to 11 atoms): 16 to 146 s each on 4 vCPUs (AMD EPYC).", "vibrations by B3LYP-D4 in C-PCM water, in PySCF, 4 runs (2 to 11 atoms): 7 to 268 s each on 4 vCPUs (AMD EPYC, Intel Xeon).", "search by a learned potential (OrbMol-v2) plus a model of solvation, 2 runs (2 to 10 atoms): 18 to 174 s each on 4 vCPUs (AMD EPYC, Intel Xeon).", "def2-TZVPD single points in PySCF, in four functionals in SMD water, and in ωB97M-V also in C-PCM and a vacuum, 5 runs (2 to 19 atoms): 16 to 623 s each on 4 vCPUs (AMD EPYC, Intel Xeon)."]}